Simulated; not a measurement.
{"material": "Tl(0001) on YF₃(111) (β-YF₃ structure)", "family": "metal films on oxides and halides", "design": {"metal": "Tl(0001)", "substrate": "YF3(111)"}, "interface": "Tl(0001) on YF₃(111) (β-YF₃ structure)", "metal_structure": "hcp", "model": "A clean film on a clean face, at 0 K. It is strained to a common cell with at least six of its atoms to a layer, and never to a smaller one or a multiple of that, even where the two lattices match, so it usually meets the face at many different sites. The work of adhesion is the work to part them, or twice the metal's surface energy if that is less. The contact angle follows from it by the Young–Dupré equation.", "method": "r²SCAN+rVV10 with PAW at 450 eV, in the DFT code. The learned potential PET-MAD searched for the face's reconstruction and the film's placing, and DFT relaxed the lowest that it found, with the ceramic's lower half held and the film's outer layers rigid. There is no dipole correction. Each material's crystal and surface energy, and an insulator's band edges, were calculated once beforehand, and aren't among this design's timed runs.", "check_against_measurements": {"summary": "The work of adhesion was compared with published wetting, mostly read at second hand (Harding 1970, Ogino 1973, Li 1992, Gladkikh 2015, and others). Nearly all is of liquid drops, whose works were divided by 0.78, the median ratio of the liquids' measured tensions to the calculated surface energies. On 46 pairs, changes were 0.73 J/m² off, against 0.84 for predicting none, but changes of substrate alone were no better than predicting none, and Fe, Co and Ni on silica came out about 1 J/m² too low. So the least change is supported only for a change of metal. A single contact angle, fitted to all pairs, does better, at 0.60. Pairs that reacted in the laboratory were left out, though some are allowed here, such as Ti on MgO. The angle was not scored, and the height and the barrier are unchecked. Three pairs that were found later, on Y₂O₃ and BaTiO₃, were missed by 0.4 to 0.6 J/m², and leave those figures nearly as they are. Only 16 of the listed crystals were compared, so the rest are unchecked, as are films of Sb, Bi and compounds.", "properties": {"work of adhesion": {"bar": "missed, with an error in a change of 0.73 J/m² where at most 0.45 was allowed, and 73% of signs right where 80% were needed", "least_change_taken_as_resolved": "0.8 J/m²"}}, "failed": {"a work of adhesion's change between two substrates": "an error in a change of 0.68 J/m², against a bar of 0.45 and 0.60 for predicting no change"}}, "work_of_adhesion_J_per_m2": 0.35, "work_to_part_J_per_m2": 0.35, "work_to_part_before_sides_relax_J_per_m2": 0.39, "work_to_part_by_PET_MAD_J_per_m2": 0.27, "given_back_as_sides_relax_J_per_m2": {"film": 0.01, "ceramic": 0.03}, "contact_angle_degrees": 104, "metal_surface_energy_J_per_m2": 0.47, "ceramic_surface_energy_mean_of_both_faces_J_per_m2": 0.97, "first_layer_above_highest_ceramic_atom_angstrom": 2.28, "first_layer_to_nearest_ceramic_atom": {"Tl–F": {"least_angstrom": 2.82, "mean_angstrom": 3.16, "film_atoms": 11, "film_atoms_near_the_least": 6, "near_means_within_angstrom": 0.35}, "Tl–Y": {"least_angstrom": 3.48, "mean_angstrom": 4.03, "film_atoms": 11, "film_atoms_near_the_least": 2, "near_means_within_angstrom": 0.35}}, "in_the_top_angstrom_of_a_cell_of_the_bare_face": "4 F", "area_angstrom2": 119.0, "film_principal_strains": [0.0144, 0.012], "angle_as_laid_between_film_shortest_in_plane_bond_and_face_shortest_repeat_degrees": 23.4, "k_mesh": [3, 2, 1], "electron_barrier_with_HSE06_edges_eV": 3.62, "ceramic_HSE06_gap_on_its_mesh_eV": 10.32, "barrier_range_over_the_middle_atoms_eV": 0.62, "barrier_definition": "The bulk's HSE06 conduction edge, lined up on the electrostatic potential at the slab's middle atoms, less the slab's r²SCAN+rVV10 Fermi level. The range is the span of those atoms' line-ups. That span is between single sites of a thin, relaxed slab, and isn't the mean's error. In 173 test designs the innermost atoms alone moved the mean by at most about 0.25 eV.", "bulk_HSE06_and_r2SCAN_edges_seconds_on_16_CPUs": 31, "crystals": ["YF₃ is indexed in Pnma, with a = 6.364 Å, b = 6.838 Å, c = 4.347 Å, as DFT relaxed it. It started from the Crystallography Open Database's entry 4124705, which PET-MAD relaxed first."], "structure_relaxed_by_PET_MAD": {"cell_angstrom": [[-5.256, 7.723, 0.0], [-10.159, -7.723, 0.0], [0.0, 0.0, 31.154]], "elements": ["F", "F", "F", "F", "F", "F", "F", "F", "Y", "Y", "F", "F", "F", "F", "Y", "Y", "Y", "Y", "F", "F", "F", "F", "Y", "Y", "F", "F", "F", "F", "F", "F", "F", "F", "F", "F", "F", "F", "F", "F", "F", "F", "Y", "Y", "F", "F", "F", "F", "Y", "Y", "Y", "Y", "F", "F", "F", "F", "Y", "Y", "F", "F", "F", "F", "F", "F", "F", "F", "F", "F", "F", "F", "F", "F", "F", "F", "Y", "Y", "F", "F", "F", "F", "Y", "Y", "Y", "Y", "F", "F", "F", "F", "Y", "Y", "F", "F", "F", "F", "F", "F", "F", "F", "Tl", "Tl", "Tl", "Tl", "Tl", "Tl", "Tl", "Tl", "Tl", "Tl", "Tl", "Tl", "Tl", "Tl", "Tl", "Tl", "Tl", "Tl", "Tl", "Tl", "Tl", "Tl", "Tl", "Tl", "Tl", "Tl", "Tl", "Tl", "Tl", "Tl", "Tl", "Tl", "Tl", "Tl", "Tl", "Tl", "Tl", "Tl", "Tl", "Tl", "Tl", "Tl", "Tl", "Tl"], "positions_angstrom": [[-11.146, -0.928, 5.5], [-3.438, -0.928, 5.5], [-6.653, 1.328, 5.818], [-9.105, -6.395, 5.818], [-11.129, -4.061, 6.091], [-8.677, 3.662, 6.091], [-13.343, -2.385, 6.112], [-5.636, -2.385, 6.112], [-13.104, -0.273, 6.529], [-5.397, -0.273, 6.529], [-5.092, 3.462, 6.693], [-7.544, -4.262, 6.693], [-3.566, 1.261, 6.56], [-11.274, 1.261, 6.56], [-9.705, -0.399, 7.004], [-1.998, -0.399, 7.004], [-2.931, 3.373, 7.166], [-10.638, 3.373, 7.166], [-1.232, 1.601, 7.388], [-8.939, 1.601, 7.388], [-5.026, 6.955, 7.369], [-7.478, -0.768, 7.369], [-9.539, -4.764, 7.475], [-7.087, 2.959, 7.475], [-9.298, -2.45, 7.773], [-6.847, 5.274, 7.773], [-11.646, -0.984, 8.098], [-3.938, -0.984, 8.098], [-5.696, 1.221, 8.188], [-13.403, 1.221, 8.188], [-11.407, -3.741, 8.595], [-8.955, 3.982, 8.595], [-3.597, 4.926, 8.676], [-6.049, -2.798, 8.676], [-9.341, -0.24, 9.17], [-1.634, -0.24, 9.17], [-3.288, 2.166, 9.217], [-10.995, 2.166, 9.217], [-5.745, 3.548, 9.325], [-8.196, -4.175, 9.325], [-5.464, 5.787, 9.659], [-7.916, -1.936, 9.659], [-10.079, -5.864, 9.786], [-7.628, 1.859, 9.786], [-13.772, -0.612, 9.885], [-6.065, -0.612, 9.885], [-12.077, -2.146, 10.058], [-4.37, -2.146, 10.058], [-5.439, 1.568, 10.375], [-13.148, 1.567, 10.375], [-11.431, 0.034, 10.641], [-3.723, 0.033, 10.64], [-9.877, -2.431, 10.687], [-7.427, 5.289, 10.687], [-1.875, 1.421, 10.754], [-9.58, 1.42, 10.754], [-11.762, -4.114, 11.179], [-9.316, 3.608, 11.182], [-4.055, 4.963, 11.301], [-6.508, -2.762, 11.3], [-8.223, -0.344, 11.33], [-5.773, 7.383, 11.332], [-3.746, 2.222, 11.822], [-11.453, 2.217, 11.826], [-6.119, 3.148, 11.917], [-8.569, -4.573, 11.912], [-11.792, -1.818, 12.337], [-4.087, -1.819, 12.341], [-5.858, 0.392, 12.417], [-13.567, 0.392, 12.422], [-10.698, -5.856, 12.718], [-8.249, 1.868, 12.722], [-10.432, -3.563, 13.016], [-7.975, 4.162, 13.011], [-2.312, 0.147, 13.369], [-10.016, 0.145, 13.357], [-8.566, -2.224, 13.142], [-6.112, 5.509, 13.123], [-4.41, 3.78, 13.307], [-6.864, -3.941, 13.298], [-7.814, -0.193, 13.47], [-5.368, 7.533, 13.472], [-13.943, -1.828, 13.998], [-6.23, -1.83, 13.982], [-12.429, -4.068, 13.85], [-9.977, 3.653, 13.863], [-12.098, -0.321, 13.984], [-4.4, -0.321, 13.993], [-4.207, 1.828, 14.428], [-11.923, 1.833, 14.431], [-6.394, 3.492, 14.486], [-8.846, -4.273, 14.481], [-10.909, -2.031, 14.727], [-3.185, -2.028, 14.725], [-6.405, 0.409, 15.013], [-14.104, 0.41, 15.022], [-10.225, 3.618, 17.124], [-12.72, 9.19, 17.445], [-9.746, 6.994, 17.589], [-13.477, 2.267, 17.016], [-10.695, 0.044, 17.469], [-13.109, 5.739, 17.525], [-16.64, 0.674, 17.408], [-13.897, -1.575, 17.494], [-16.344, 4.206, 17.25], [-17.083, -2.859, 17.114], [-19.554, 2.628, 17.269], [-11.059, 5.394, 20.2], [-8.244, 3.396, 20.154], [-10.677, 8.903, 20.198], [-14.301, 3.948, 20.18], [-11.418, 1.943, 20.118], [-13.913, 7.527, 20.247], [-17.546, 2.549, 20.164], [-14.584, 0.488, 20.121], [-17.076, 6.043, 20.204], [-17.865, -0.914, 20.197], [-15.126, -3.101, 20.207], [-10.222, 3.476, 22.896], [-12.642, 9.093, 22.896], [-9.808, 6.987, 22.896], [-13.47, 2.072, 22.896], [-10.635, -0.034, 22.896], [-13.056, 5.583, 22.896], [-16.718, 0.668, 22.896], [-13.884, -1.438, 22.896], [-16.304, 4.179, 22.896], [-17.132, -2.842, 22.896], [-19.553, 2.774, 22.896], [-11.028, 5.349, 25.654], [-8.194, 3.242, 25.654], [-10.615, 8.859, 25.654], [-14.277, 3.944, 25.654], [-11.442, 1.838, 25.654], [-13.863, 7.455, 25.654], [-17.525, 2.54, 25.654], [-14.69, 0.434, 25.654], [-17.111, 6.051, 25.654], [-17.939, -0.97, 25.654], [-15.104, -3.077, 25.654]]}, "structure_relaxed_by_DFT": {"cell_angstrom": [[-5.256, 7.723, 0.0], [-10.159, -7.723, 0.0], [0.0, 0.0, 31.154]], "elements": ["F", "F", "F", "F", "F", "F", "F", "F", "Y", "Y", "F", "F", "F", "F", "Y", "Y", "Y", "Y", "F", "F", "F", "F", "Y", "Y", "F", "F", "F", "F", "F", "F", "F", "F", "F", "F", "F", "F", "F", "F", "F", "F", "Y", "Y", "F", "F", "F", "F", "Y", "Y", "Y", "Y", "F", "F", "F", "F", "Y", "Y", "F", "F", "F", "F", "F", "F", "F", "F", "F", "F", "F", "F", "F", "F", "F", "F", "Y", "Y", "F", "F", "F", "F", "Y", "Y", "Y", "Y", "F", "F", "F", "F", "Y", "Y", "F", "F", "F", "F", "F", "F", "F", "F", "Tl", "Tl", "Tl", "Tl", "Tl", "Tl", "Tl", "Tl", "Tl", "Tl", "Tl", "Tl", "Tl", "Tl", "Tl", "Tl", "Tl", "Tl", "Tl", "Tl", "Tl", "Tl", "Tl", "Tl", "Tl", "Tl", "Tl", "Tl", "Tl", "Tl", "Tl", "Tl", "Tl", "Tl", "Tl", "Tl", "Tl", "Tl", "Tl", "Tl", "Tl", "Tl", "Tl", "Tl"], "positions_angstrom": [[-11.146, -0.928, 5.5], [-3.438, -0.928, 5.5], [-6.653, 1.328, 5.818], [-9.105, -6.395, 5.818], [-11.129, -4.061, 6.091], [-8.677, 3.662, 6.091], [-13.343, -2.385, 6.112], [-5.636, -2.385, 6.112], [-13.104, -0.273, 6.529], [-5.397, -0.273, 6.529], [-5.092, 3.462, 6.693], [-7.544, -4.262, 6.693], [-3.566, 1.261, 6.56], [-11.274, 1.261, 6.56], [-9.705, -0.399, 7.004], [-1.998, -0.399, 7.004], [-2.931, 3.373, 7.166], [-10.638, 3.373, 7.166], [-1.232, 1.601, 7.388], [-8.939, 1.601, 7.388], [-5.026, 6.955, 7.369], [-7.478, -0.768, 7.369], [-9.539, -4.764, 7.475], [-7.087, 2.959, 7.475], [-9.298, -2.45, 7.773], [-6.847, 5.274, 7.773], [-11.646, -0.984, 8.098], [-3.938, -0.984, 8.098], [-5.696, 1.221, 8.188], [-13.403, 1.221, 8.188], [-11.407, -3.741, 8.595], [-8.955, 3.982, 8.595], [-3.597, 4.926, 8.676], [-6.049, -2.798, 8.676], [-9.341, -0.24, 9.17], [-1.634, -0.24, 9.17], [-3.288, 2.166, 9.217], [-10.995, 2.166, 9.217], [-5.745, 3.548, 9.325], [-8.196, -4.175, 9.325], [-5.464, 5.787, 9.659], [-7.916, -1.936, 9.659], [-10.079, -5.864, 9.786], [-7.628, 1.859, 9.786], [-13.772, -0.612, 9.885], [-6.065, -0.612, 9.885], [-12.077, -2.146, 10.058], [-4.37, -2.146, 10.058], [-5.442, 1.568, 10.386], [-13.153, 1.566, 10.388], [-11.442, 0.035, 10.591], [-3.736, 0.034, 10.589], [-9.88, -2.421, 10.65], [-7.428, 5.302, 10.65], [-1.885, 1.383, 10.826], [-9.591, 1.388, 10.819], [-11.745, -4.131, 11.145], [-9.294, 3.592, 11.143], [-4.044, 4.951, 11.253], [-6.498, -2.772, 11.252], [-8.177, -0.342, 11.303], [-5.718, 7.385, 11.306], [-3.757, 2.254, 11.772], [-11.462, 2.247, 11.778], [-6.11, 3.165, 11.878], [-8.56, -4.558, 11.877], [-11.811, -1.82, 12.279], [-4.106, -1.826, 12.279], [-5.852, 0.401, 12.36], [-13.56, 0.407, 12.368], [-10.664, -5.845, 12.709], [-8.215, 1.874, 12.704], [-10.406, -3.548, 12.97], [-7.95, 4.176, 12.969], [-2.343, 0.196, 13.042], [-10.038, 0.192, 13.088], [-8.538, -2.21, 13.053], [-6.082, 5.52, 13.05], [-4.403, 3.798, 13.294], [-6.854, -3.927, 13.294], [-7.818, -0.186, 13.469], [-5.379, 7.547, 13.484], [-13.932, -1.805, 13.937], [-6.22, -1.811, 13.93], [-12.406, -4.033, 13.785], [-9.952, 3.688, 13.782], [-12.079, -0.301, 13.944], [-4.375, -0.306, 13.948], [-4.15, 1.831, 14.32], [-11.864, 1.841, 14.332], [-6.375, 3.49, 14.408], [-8.83, -4.244, 14.406], [-10.799, -1.97, 14.585], [-3.069, -1.961, 14.58], [-6.348, 0.466, 14.888], [-14.042, 0.466, 14.898], [-10.302, 3.55, 17.078], [-12.756, 9.216, 17.255], [-9.889, 6.993, 17.393], [-13.553, 2.169, 17.089], [-10.696, 0.051, 17.244], [-13.196, 5.645, 17.167], [-16.815, 0.663, 17.066], [-13.961, -1.452, 17.288], [-16.424, 4.203, 17.119], [-17.159, -2.797, 17.108], [-19.646, 2.719, 17.173], [-11.032, 5.339, 19.866], [-8.179, 3.32, 19.874], [-10.604, 8.888, 19.9], [-14.234, 3.984, 19.863], [-11.382, 1.877, 19.84], [-13.851, 7.478, 19.868], [-17.464, 2.518, 19.82], [-14.66, 0.487, 19.802], [-17.046, 6.055, 19.861], [-17.853, -0.931, 19.852], [-15.055, -3.094, 19.891], [-10.234, 3.554, 22.42], [-12.654, 9.171, 22.42], [-9.82, 7.065, 22.42], [-13.482, 2.15, 22.42], [-10.647, 0.044, 22.42], [-13.068, 5.66, 22.42], [-16.73, 0.746, 22.42], [-13.896, -1.361, 22.42], [-16.317, 4.256, 22.42], [-17.144, -2.765, 22.42], [-19.565, 2.852, 22.42], [-11.041, 5.426, 25.179], [-8.206, 3.32, 25.179], [-10.627, 8.937, 25.179], [-14.289, 4.022, 25.179], [-11.454, 1.916, 25.179], [-13.875, 7.533, 25.179], [-17.537, 2.618, 25.179], [-14.703, 0.512, 25.179], [-17.124, 6.129, 25.179], [-17.951, -0.892, 25.179], [-15.116, -2.999, 25.179]]}, "run_times": ["search of a film's placings with PET-MAD (140 atoms): 117 s on 16 vCPUs (AMD EPYC).", "r²SCAN+rVV10 relaxation of a slab, 5 runs (44 to 140 atoms): 50 to 466 s each on 16 vCPUs (AMD EPYC).", "r²SCAN+rVV10 levels of a slab (140 atoms): 91 s on 16 vCPUs (Intel Xeon)."]}